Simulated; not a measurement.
{"formula": "Li4TiTe3O12", "space_group": "P2", "property": "relaxed structure and formation energy", "method": {"name": "r²SCAN", "program": "our DFT code", "known_error": "On oxides and halides in our tests, it missed measured formation enthalpies by 0.07 eV per atom and volumes by 1% on average. Its competing phases and elements may have used any of our builds. Put on one zero, their energies agreed within 0.13 meV per atom in nine of ten, but about one magnetic run in fifty ended in another state."}, "notes": ["The values with spin–orbit coupling rest on a further run, with no atom moved. All the others leave it out. In our tests on six compounds, our DFT code and VASP differed by 0.01 eV per atom on average in the coupling's effect on the formation energy.", "The hull is built from a list of measured and predicted phases of these elements, in the same method. Most of those were relaxed by a learned potential and then loosely by DFT, which in a few left the potential's cell as it was.", "In our tests the cohesive energies of 22 transition metals missed by 0.4 eV per atom on average, and a compound carries its elements' errors in proportion.", "A label such as Li1 counts that element's sites, in the structure's order.", "Our list of phases has no other structure of this formula, so none was compared.", "The relaxed crystal is itself among the listed phases, one from the Materials Project.", "The gap in r²SCAN is typically 20 to 30% too narrow, by our tests."], "values": {"formation_energy_eV_per_atom": -1.798, "energy_above_hull_meV_per_atom": 44, "cohesive_energy_eV_per_atom": 4.39, "band_gap_eV": 2.21, "gap_is_direct": false, "least_direct_gap_eV": 2.4, "density_g_per_cm3": 4.81, "volume_Å3_per_atom": 11.22, "magnetic_order": "none", "formation_energy_with_spin_orbit_eV_per_atom": -1.788, "band_gap_with_spin_orbit_eV": 2.2, "least_direct_gap_with_spin_orbit_eV": 2.39, "dimensions_of_bonding": 3, "is_polar": true, "nearest_neighbours_Å": {"Te–O": 1.89, "Li–O": 1.93, "Ti–O": 1.95}, "neighbours": {"Li1": "6 O (2 at 1.94, 2 at 2.07 and 2 at 2.69 Å)", "Li2": "6 O (2 at 1.96, 2 at 2.30 and 2 at 2.44 Å, the nearest two 113° apart) [LiO₆ octahedron, uneven bonds, angles 70 to 113°]", "Li3": "4 O (2 at 1.96 and 2 at 2.19 Å) [LiO₄, with angles of 93, 102, 135 and 140°]", "Li4": "6 O (2 at 1.93, 2 at 2.32 and 2 at 2.61 Å, the nearest two 150° apart) [2 more O at 2.83 Å]", "Ti": "6 O (4 at 1.95 and 2 at 2.02 Å) [TiO₆ octahedron, angles 78 to 98°]", "Te1 and Te2": "6 O at 1.89 to 1.97 Å [TeO₆ octahedron, angles 80 to 100°]", "Te3": "6 O (2 at 2.06, 2 at 2.07 and 2 at 2.41 Å)", "O1": "2 Li at 1.93 and 2.30 Å, 1 Ti at 1.95 Å and 1 Te at 1.97 Å", "O2": "1 Te at 1.93 Å, 3 Li (1 at 1.96, 1 at 2.61 and 1 at 2.69 Å) and 1 Ti at 2.02 Å", "O3": "2 Te at 1.89 and 2.41 Å and 2 Li at 2.07 and 2.19 Å", "O4": "1 Te at 1.91 Å, 1 Ti at 1.95 Å (Te–O–Ti 138°) and 2 Li at 2.32 and 2.44 Å", "O5 and O6": "2 Te at 1.94 to 2.07 Å and 1 Li at 1.94 to 1.96 Å"}, "shortest_distances_of_other_pairs_Å": {"Li–Li": 2.86, "Li–Ti": 3.1}, "lowest_mixture_of_other_formulas": [{"formula": "Li2TeO4", "space_group": "P4_122", "share_of_atoms": 0.467, "formation_energy_eV_per_atom": -1.68, "structure_is_from": "the Materials Project"}, {"formula": "Li2TiTeO6", "space_group": "Pnn2", "share_of_atoms": 0.333, "formation_energy_eV_per_atom": -2.189, "structure_is_from": "the Materials Project"}, {"formula": "TiTe3O8", "space_group": "Ia-3", "share_of_atoms": 0.2, "formation_energy_eV_per_atom": -1.645, "structure_is_from": "the Materials Project"}], "energy_above_that_mixture_meV_per_atom": 44}, "structure": {"cell": {"a": 4.995, "b": 8.794, "c": 5.128, "beta": 94.95}, "sites": [["Li", "1a", 0, 0, 0], ["Li", "1b", 0, 0.3889, 0.5], ["Li", "1c", 0.5, 0.82, 0], ["Li", "1d", 0.5, 0.5467, 0.5], ["Ti", "1a", 0, 0.5862, 0], ["Te", "1b", 0, 0.771, 0.5], ["Te", "1c", 0.5, 0.2911, 0], ["Te", "1d", 0.5, 0.0907, 0.5], ["O", "2e", 0.1961, 0.6033, 0.6881], ["O", "2e", 0.2188, 0.7434, 0.2102], ["O", "2e", 0.2082, 0.9156, 0.7005], ["O", "2e", 0.2677, 0.4386, 0.1342], ["O", "2e", 0.2826, 0.1348, 0.1453], ["O", "2e", 0.2947, 0.2654, 0.6625]], "relaxed_in": "r²SCAN", "before_relaxation": {"source": "a calculated one from the Materials Project", "space_group": "P2", "cell": {"a": 5.066, "b": 8.818, "c": 5.213, "beta": 93.73}, "sites": [["Li", "1a", 0, 0, 0], ["Li", "1b", 0, 0.3924, 0.5], ["Li", "1c", 0.5, 0.8278, 0], ["Li", "1d", 0.5, 0.5249, 0.5], ["Ti", "1a", 0, 0.5911, 0], ["Te", "1b", 0, 0.7751, 0.5], ["Te", "1c", 0.5, 0.2945, 0], ["Te", "1d", 0.5, 0.0922, 0.5], ["O", "2e", 0.1964, 0.6076, 0.6851], ["O", "2e", 0.209, 0.7546, 0.2], ["O", "2e", 0.2169, 0.9229, 0.6885], ["O", "2e", 0.2656, 0.4451, 0.1367], ["O", "2e", 0.2837, 0.135, 0.1474], ["O", "2e", 0.2975, 0.2745, 0.6674]]}}, "notes_on_the_results": {"notes": ["DFT reaches this structure both by itself and after a learned potential has taken the relaxation's first steps. No distortion of lower symmetry was looked for, except any that an order of spins or orbitals brings, so the crystal may be unstable against one.", "Through its 4 to 6 O, each Li shares edges with 2 Li, 0 to 2 Ti and 0 to 2 Te, and corners with 0 to 4 Li (Li–O–Li 99 to 164°), 0 to 2 Ti and 2 to 6 Te. Through its 6 O, Ti shares edges with 5 Li and 2 Te, and corners with 4 Li and 2 Te. Through its 6 O, Te1 shares edges with 5 Li and 2 Ti, and corners with 4 Li and 2 Te (Te–O–Te 121°). Through its 6 O, Te2 shares edges with 2 Te, and corners with 8 Li and 2 Ti. Through its 6 O, Te3 shares edges with 2 Te, and corners with 8 Li and 2 Te (Te–O–Te 121°).", "The formation energy is relative to bcc Li, ω-Ti (lower in r²SCAN than its usual form), trigonal Te and O₂ molecules.", "No moments survive from a start with parallel spins.", "The band gap is indirect, from a point near k = (0.13, 0.5, 0.29) to the zone-boundary point k = (0.5, 0.5, −0.5). The least direct gap lies at the zone-boundary point k = (0, 0.5, 0.5). Here k is in the reciprocal axes of the conventional cell."]}, "run_times": {"relaxation_and_ground_state": ["The learned potential PET-MAD, first guess at the structure, which DFT may not use (20 atoms): 13 s on 4 vCPUs (Intel Xeon).", "Our DFT code, r²SCAN single point, 3 runs (20 atoms): from 17 s (36 k-points) to 48 s (48 k-points, spin-polarised) on 4 vCPUs (Intel Xeon), summing to 1.9 min.", "Our DFT code, r²SCAN single point (20 atoms, 180 k-points): 6 s on 16 vCPUs (AMD EPYC).", "Our DFT code, r²SCAN relaxation, 2 runs (20 atoms): 8 s (48 k-points, 10 steps) and 23 s (36 k-points, 9 steps) on 16 vCPUs.", "Our DFT code, r²SCAN single point with band energies, 2 runs (20 atoms, 48 k-points): 7 s (bands at 102 k-points) and 8 s (bands at 45 k-points) on 16 vCPUs.", "Our DFT code, r²SCAN single point with band energies (20 atoms, 48 k-points, bands at 20 k-points): 23 s on 4 vCPUs (Intel Xeon).", "Our DFT code, r²SCAN+SOC single point with band energies (20 atoms, 36 k-points, bands at 15 k-points): 30 s on 16 vCPUs (Intel Xeon).", "Together these used 32 vCPU-minutes."]}}